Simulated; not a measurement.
{"formula": "TiFePt6", "space_group": "P4/mmm", "property": "magnetocrystalline anisotropy and orbital moments", "method": {"name": "r²SCAN with spin–orbit coupling, in the projected form, by second variation, summed by tetrahedra", "program": "dft", "known_error": "On 20 ferromagnetic metals in our tests, given their measured structures and orders, it had the measured easy direction for 16 and the anisotropy constant within a factor of two for 10, but another order can reverse its sign. r²SCAN has no unique form for spins that can tilt. On 60 random magnets with small cells, in the DFT code but with smearing, older PAW data and coarser k-meshes, the spin–orbit part in its multicollinear form, which we trust less, differed from the projected form's by a median of 21%, and had the other sign for 6. In the projected form, second variation came within 10% of self-consistent runs for 56 of the 58 of those that had both."}, "notes": ["In the calculated order, spins are opposed in half of the Fe–Fe pairs at 3.90 Å and in all at 5.52 Å. The real crystal's pattern can be another.", "With so heavy an element, second variation can be a third off a self-consistent result.", "The anisotropy is for 0 K, and includes the dipolar energy. We haven't tested the orbital moments against measurements.", "An element's sites are numbered as they come in the structure.", "The remaining notes are on the crystal's structure and ground state.", "r²SCAN can give a metal moments that are too large, or that the real one lacks, and can choose the wrong order."], "values": {"anisotropy_constant_MJ_per_m3": 0.38, "anisotropy_energy_meV_per_magnetic_atom": 0.29, "easy_axis": "a", "hard_axis": "b", "direction_is_clear_of_the_k_point_error": true, "orbital_moments_μB": {"spins along a": {"Fe": 0.053, "Pt3": 0.016}, "spins along c": {"Fe": 0.052, "Pt3": 0.011}}}, "structure": {"cell": {"a": 3.9, "c": 7.81}, "sites": [["Ti", "1a", 0, 0, 0], ["Fe", "1b", 0, 0, 0.5], ["Pt", "1c", 0.5, 0.5, 0], ["Pt", "1d", 0.5, 0.5, 0.5], ["Pt", "4i", 0, 0.5, 0.2487]], "relaxed_in": "r²SCAN", "starting_structure": "a calculated one from the Alexandria database"}, "ground_state": {"method": "r²SCAN", "program": "dft", "energy_above_hull_meV_per_atom": 0, "magnetic_order": "antiferromagnetic"}, "notes_on_the_results": {"notes": ["Spin–orbit coupling is added to the collinear state by second variation. In r²SCAN the spin moments within atomic spheres are Fe ±3.64; Pt3 ±0.06 and 0.00 μB.", "The easiest direction is a. Spins along c cost 0.285 meV per magnetic atom more, and along b, the hardest, 0.529. The barrier between the first two is K = 0.384 MJ/m³, to within about 0.053 from the k-points and how they are summed. The order has less symmetry than the crystal, and this is for the domain whose spins are reversed by the shortest step along b and kept by that along a.", "In meV per magnetic atom, the energy along c less that along a is made of +0.334 from spin–orbit coupling in second variation with smearing, −0.071 from removing the smearing and +0.022 from the dipolar fields between the atoms (without a sample's shape). Half the change in each element's spin–orbit energy is Ti −0.008, Fe −0.008, Pt +0.201. That splits what two elements cause together equally between them, and would add up to the first part if second order were exact. Here the shares add up to +0.185, which is far from it, so they are at best a rough guide to which element causes the anisotropy.", "Orbital moments are means over a site's atoms, projected on orthogonalised (Löwdin) atomic orbitals, in second variation, and positive where parallel to the atom's spin.", "The dipolar part is summed over the spin density of the run without spin–orbit coupling. It leaves out each atom's field on itself, taking an atom to be all the points that lie nearest to it.", "In its projected form, r²SCAN sees the spin density only along the direction that is being tested, so a tilt of the spins away from that direction has no exchange field.", "The finest k-mesh has 1,200 points. The directions' energies are summed on it by tetrahedra, which have no smearing but converge more slowly with the k-mesh. The density, the spin and orbital moments and the elements' shares have a Gaussian smearing of 0.1 eV. The PAW data and the cutoff, of 627 eV, are the defaults of the DFT code."]}, "run_times": {"this_property": ["r²SCAN single point (16 atoms, 150 k-points, spin-polarised): 47 s on 8 vCPUs (Intel Xeon).", "NumPy and SciPy, dipolar sum over the spin density: 9 s on 8 vCPUs (Intel Xeon).", "r²SCAN single point with force-theorem magnetic anisotropy, continued from the converged state (16 atoms, 150 k-points, 1,200-point k-mesh for the non-self-consistent bands, spin-polarised): 7.6 min on 8 vCPUs (Intel Xeon).", "Together these used 68 vCPU-minutes."]}}